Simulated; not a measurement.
{"formula": "MnPaSe3", "space_group": "Cmcm", "property": "Bader charges", "method": {"name": "r²SCAN, with Bader's analysis of the density", "program": "our DFT code", "known_error": "In our tests on over 100 crystals, our DFT code's and VASP's mean charges of an element differed by 0.01 e in the median, and by about 0.3 e at most, in perchlorates, where our DFT code's match a calculation with all the electrons."}, "notes": ["A Bader charge is not an oxidation state: in a salt it's usually smaller, and in an alloy it also counts how the atoms share the space.", "Our own script averages the atoms' charges, and gives any maximum of the density on a bond between two like atoms of a non-metal or metalloid to those atoms.", "The values leave out spin–orbit coupling.", "The remaining notes are on the crystal's structure and ground state.", "Few compounds of Pa have been made, so a missing competing phase is likelier than usual.", "A partly filled 5f shell has several states in r²SCAN, and a calculation can end in one that is up to 0.1 eV per atom above the lowest, with another gap and another ranking of the magnetic orders.", "r²SCAN puts the filled 5f levels of protactinium too high and the empty ones too low, so the real gap may be much wider than r²SCAN's.", "The ground state's two gaps alone don't show whether spin–orbit coupling has inverted the bands.", "With spin–orbit coupling a gap in r²SCAN is usually too narrow, unless the bands are inverted, so it needn't be nearer the real one than the gap without.", "r²SCAN can choose the wrong magnetic order, or give one to a crystal that really has none."], "caution": "The crystal's structure or ground state is in some doubt; see the notes after the results.", "structure": {"cell": {"a": 3.906, "b": 12.758, "c": 9.297}, "sites": [["Mn", "4a", 0, 0, 0], ["Pa", "4c", 0, 0.2496, 0.25], ["Se", "4c", 0, 0.9156, 0.25], ["Se", "8f", 0, 0.3558, 0.5594]], "relaxed_in": "r²SCAN", "starting_structure": "a calculated one, made by putting other elements into a structure from the Materials Project or the Crystallography Open Database and relaxing it with the learned potential PET-OMat"}, "values": {"mean_charges_e": {"Mn": 1.18, "Pa": 2.06, "Se": -1.08}, "mean_basin_volumes_Å3": {"Mn": 12.2, "Pa": 20.6, "Se": 27.7}}, "ground_state": {"method": "r²SCAN", "program": "our DFT code", "energy_above_hull_meV_per_atom": 0, "magnetic_order": "antiferromagnetic"}, "notes_on_the_results": {"notes": ["The remaining notes are on the crystal's structure and ground state.", "The ground state's moments on protactinium are the spins alone, without the orbital moments that spin–orbit coupling brings. The real moments on protactinium, and their order, may be quite different, or they may vanish.", "In its magnetic order, a distortion shifts atoms by up to 0.01 Å, which is averaged out in the structure that is given."]}, "run_times": {"this_property": ["Our DFT code, r²SCAN single point with Bader charges (10 atoms, 160 k-points, spin-polarised): 31 s on 16 vCPUs (AMD EPYC)."]}}